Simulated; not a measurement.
{"material": "BaZrO₃/SrZrO₃ on SrZrO₃(001)", "family": "junctions of perovskite oxides", "design": {"substrate": "SrZrO3", "face": "001", "first": "BaZrO3", "second": "SrZrO3"}, "junction": "BaZrO₃/SrZrO₃ on SrZrO₃(001)", "structure": "perovskite", "substrate": "SrZrO₃", "face": "(001)", "method": {"program": "dft", "version": "0.2.0 for most permittivities and relaxations of superlattices", "settings": "PAW at 520 eV. Each layer is relaxed in r²SCAN as a strained bulk crystal. Its band edges are those of a dielectric-dependent hybrid, which is PBE0 with its share of exact exchange set once to the inverse of the layer's electronic permittivity in r²SCAN. r²SCAN adds the shifts from a finer k-mesh and from spin–orbit coupling. The potentials at the atoms of an r²SCAN superlattice line up the two layers, whose middles are held while the interfaces relax, and the barriers are the mean of its two interfaces'."}, "check_against_measurements": {"summary": "The barrier for holes was compared with five measured junctions (Schafranek et al., 2011; Treske et al., 2015; Baniecki et al., 2017; Kim et al., 2019; Hoffmann et al., 2026), which are too few for a verdict. Two of the five are photoemission values that their authors think 0.3 and 0.4 eV too small, and two more junctions were left out since laboratories disagree. Its mean error was 0.58 eV in a value, more than the measured values' mean size of 0.34 eV, and 0.43 eV in a change between two junctions, which beats predicting no change (0.73 eV) only through one of the five. Two barriers calculated as 1.1 eV were measured as 0.16 and 0.30 eV, and one calculated as −0.54 eV as 0.15 eV. HSE06, which hadn't been chosen beforehand, did better on the same five, with 0.37 eV in a value and 0.16 eV in a change. The barrier for electrons did worse than predicting no change, with a mean error of 1.2 eV on six junctions, whose values were derived from valence offsets and gaps, or from tunnelling fits that their authors call underestimates (Kim et al., 2017 and 2019; Cho et al., 2021). Alloys and the gaps are unchecked.", "properties": {"barrier for holes": {"bar": "missed, with too few cases, an error in a change of 0.43 eV, against a bar of 0.35 and 0.73 for predicting no change, and an error in a value of 0.58 eV, against a bar of 0.17", "least_change_taken_as_resolved": "0.75 eV"}}, "failed": {"barrier for electrons": "an error in a change of 0.83 eV, against a bar of 0.13 and 0.27 for predicting no change"}}, "warnings": "An alloy is one small ordered cell, the interfaces are undoped, and the atoms don't vibrate. Whether a layer could be grown, or would relax its strain, separate or take another structure, is untested. Each bulk layer keeps a centre of inversion, so a ferroelectric is calculated unpolarised. The superlattice's free planes can polarise. In five junctions with a titanate, barring their moves in the plane changed the r²SCAN line-up by up to 0.05 eV. Relaxed in the DFT code's r²SCAN, eleven alloys' lattice constants lay from 0.1% below to 0.8% above the interpolated ones, so an alloy's strains can be out by that much. Two B cations in equal amounts are in rock-salt order, whose gap may be far from a random alloy's. The layers share an AO plane at one interface and a BO₂ plane at the other, and the barriers are the mean of the two. Those planes leave no charge even where the cations' valences differ, so any electron gas is left out.", "definitions": "The barrier for electrons is the second layer's conduction edge less the first's, and that for holes is the first's valence edge less the second's. Of the four methods, the last is the result, and the only one that the check against measurements speaks of. The substrate only sets the lattice in the plane. Strain is positive under tension, against a lattice that in an alloy is interpolated linearly between calculated ones.", "barriers_from_the_first_layer_into_the_second_eV": {"r²SCAN": {"electrons": 0.413, "holes": 0.038}, "HSE06": {"electrons": 0.458, "holes": 0.033}, "dielectric-dependent hybrid": {"electrons": 0.505, "holes": 0.119}, "that hybrid with spin–orbit coupling": {"electrons": 0.523, "holes": 0.119}}, "calculated_alignment": "straddling (type I)", "layers": [{"material": "BaZrO₃", "is_an_ordered_model_of_an_alloy": false, "strains_along_the_cell_vectors_in_the_plane_percent": [-2.27, -2.27], "principal_strains_in_the_plane_percent": [-2.27, -2.27], "strain_along_the_growth_percent": 1.52, "mean_bonds_A": {"Zr–O": 2.091}, "mean_B_O_B_angles_degrees": {"in the plane": 166.1, "across the plane": 179.8}, "electronic_permittivity_r2scan": 4.5, "share_of_exact_exchange": 0.222, "orbitals_of_the_edges_r2scan": {"valence": {"O 2p": 0.987, "Ba 5p": 0.005}, "conduction": {"O 2p": 0.011, "Zr 4d": 0.989}}, "gap_eV": {"r²SCAN": 3.832, "HSE06": 4.811, "dielectric-dependent hybrid": 5.308, "that hybrid with spin–orbit coupling": 5.283}, "structure_before_relaxing_A": {"symbols": ["O", "O", "O", "O", "O", "O", "O", "O", "O", "O", "O", "O", "Zr", "Zr", "Zr", "Zr", "Ba", "Ba", "Ba", "Ba"], "cell": [[5.812, 0.0, 0.0], [0.0, 5.812, 0.0], [0.0, 0.0, 8.526669]], "positions": [[1.3077, 1.5983, -0.213175], [4.2137, 1.3077, 0.213175], [1.5983, 4.5043, -0.213175], [4.5043, 4.2137, 0.213175], [0.290589, 0.0, 2.131667], [2.615411, 2.906, 2.131667], [1.5983, 1.3077, 4.476509], [4.5043, 1.5983, 4.050159], [1.3077, 4.2137, 4.476509], [4.2137, 4.5043, 4.050159], [-0.290589, 0.0, 6.395002], [3.196589, 2.906, 6.395002], [0.0, 0.0, 0.0], [2.906, 2.906, 0.0], [0.0, 0.0, 4.263334], [2.906, 2.906, 4.263334], [2.906, 0.0, 2.131667], [0.0, 2.906, 2.131667], [2.906, 0.0, 6.395002], [0.0, 2.906, 6.395002]]}, "structure_after_relaxing_A": {"symbols": ["O", "O", "O", "O", "O", "O", "O", "O", "O", "O", "O", "O", "Zr", "Zr", "Zr", "Zr", "Ba", "Ba", "Ba", "Ba"], "cell": [[5.812, 0.0, 0.0], [0.0, 5.812, 0.0], [0.0, -0.000746, 8.537423]], "positions": [[1.276179, 1.629079, 8.535113], [4.182179, 1.276176, 0.00231], [1.629821, 4.535079, 8.535113], [4.535821, 4.182176, 0.00231], [0.003092, -0.000186, 2.134356], [2.902908, 2.905814, 2.134356], [1.629821, 1.275803, 4.271022], [4.535821, 1.629452, 4.266401], [1.276179, 4.181803, 4.271022], [4.182179, 4.535452, 4.266401], [5.808908, -0.000559, 6.403067], [2.909092, 2.905441, 6.403067], [-0.0, 0.0, -0.0], [2.906, 2.906, 0.0], [0.0, -0.000373, 4.268712], [2.906, 2.905627, 4.268712], [2.906007, -0.000186, 2.134356], [-7e-06, 2.905814, 2.134356], [2.905993, -0.000559, 6.403067], [7e-06, 2.905441, 6.403067]]}}, {"material": "SrZrO₃", "is_an_ordered_model_of_an_alloy": false, "strains_along_the_cell_vectors_in_the_plane_percent": [0.0, 0.0], "principal_strains_in_the_plane_percent": [0.0, 0.0], "strain_along_the_growth_percent": -0.1, "mean_bonds_A": {"Zr–O": 2.1}, "mean_B_O_B_angles_degrees": {"in the plane": 156.2, "across the plane": 155.5}, "electronic_permittivity_r2scan": 4.25, "share_of_exact_exchange": 0.236, "orbitals_of_the_edges_r2scan": {"valence": {"O 2p": 0.979, "Sr 5s": 0.009}, "conduction": {"O 2p": 0.024, "Zr 4d": 0.976}}, "gap_eV": {"r²SCAN": 4.283, "HSE06": 5.302, "dielectric-dependent hybrid": 5.932, "that hybrid with spin–orbit coupling": 5.925}, "structure_before_relaxing_A": {"symbols": ["O", "O", "O", "O", "O", "O", "O", "O", "O", "O", "O", "O", "Zr", "Zr", "Zr", "Zr", "Sr", "Sr", "Sr", "Sr"], "cell": [[5.812, 0.0, 0.0], [0.0, 5.812, 0.0], [0.0, 0.0, 8.22]], "positions": [[1.3077, 1.5983, -0.205485], [4.2137, 1.3077, 0.205485], [1.5983, 4.5043, -0.205485], [4.5043, 4.2137, 0.205485], [0.290621, 0.0, 2.055], [2.615379, 2.906, 2.055], [1.3077, 1.5983, 4.315485], [4.2137, 1.3077, 3.904515], [1.5983, 4.5043, 4.315485], [4.5043, 4.2137, 3.904515], [-0.290621, 0.0, 6.165], [3.196621, 2.906, 6.165], [0.0, 0.0, 0.0], [2.906, 2.906, 0.0], [0.0, 0.0, 4.11], [2.906, 2.906, 4.11], [2.906, 0.0, 2.055], [0.0, 2.906, 2.055], [2.906, 0.0, 6.165], [0.0, 2.906, 6.165]]}, "structure_after_relaxing_A": {"symbols": ["O", "O", "O", "O", "O", "O", "O", "O", "O", "O", "O", "O", "Zr", "Zr", "Zr", "Zr", "Sr", "Sr", "Sr", "Sr"], "cell": [[5.812, 0.0, 0.0], [0.0, 5.812, 0.0], [0.0, 0.0, 8.211578]], "positions": [[1.249176, 1.657868, 7.889033], [4.155176, 1.248132, 0.322545], [1.656824, 4.563868, 7.889033], [4.562824, 4.154132, 0.322545], [0.433001, 0.10454, 2.052894], [2.472999, 3.01054, 2.052894], [1.249176, 1.657868, 4.428333], [4.155176, 1.248132, 3.783244], [1.656824, 4.563868, 4.428333], [4.562824, 4.154132, 3.783244], [5.378999, -0.10454, 6.158683], [3.339001, 2.80146, 6.158683], [0.0, 0.0, 0.0], [2.906, 2.906, 0.0], [0.0, 0.0, 4.105789], [2.906, 2.906, 4.105789], [2.941757, -0.168638, 2.052894], [-0.035757, 2.737362, 2.052894], [2.870243, 0.168638, 6.158683], [0.035757, 3.074638, 6.158683]]}}], "superlattice": {"thicknesses_A": {"BaZrO₃": 23.5, "SrZrO₃": 26.7}, "atoms_held": [1, 3, 6, 8, 11, 14, 17, 20, 23, 26, 29, 31, 34, 36, 39, 42, 45, 48, 51, 53, 56, 59, 63, 66, 70, 73, 76, 79, 82, 85, 89, 92, 95, 98, 102, 105, 108, 111, 115, 118], "structure_before_relaxing_A": {"symbols": ["O", "O", "O", "O", "O", "O", "O", "O", "O", "O", "O", "O", "O", "O", "O", "O", "O", "O", "O", "O", "O", "O", "O", "O", "O", "O", "O", "O", "O", "O", "O", "O", "O", "Zr", "Zr", "Zr", "Zr", "Zr", "Zr", "Zr", "Zr", "Zr", "Zr", "Zr", "Ba", "Ba", "Ba", "Ba", "Ba", "Ba", "Ba", "Ba", "Ba", "Ba", "Ba", "O", "O", "O", "O", "O", "O", "O", "O", "O", "O", "O", "O", "O", "O", "O", "O", "O", "O", "O", "O", "O", "O", "O", "O", "O", "O", "O", "O", "O", "O", "O", "O", "O", "O", "O", "O", "O", "O", "O", "Zr", "Zr", "Zr", "Zr", "Zr", "Zr", "Zr", "Zr", "Zr", "Zr", "Zr", "Zr", "Zr", "Sr", "Sr", "Sr", "Sr", "Sr", "Sr", "Sr", "Sr", "Sr", "Sr", "Sr", "Sr", "Sr"], "cell": [[5.812, 0.0, 0.0], [0.0, 5.812, 0.0], [0.0, -0.002052, 50.165542]], "positions": [[1.276179, 1.627773, 50.163232], [1.276179, 1.629079, 8.535113], [1.276179, 1.628333, 17.072536], [4.182179, 1.27543, 8.539733], [4.182179, 1.274684, 17.077156], [1.629821, 4.533773, 50.163232], [1.629821, 4.535079, 8.535113], [1.629821, 4.534333, 17.072536], [4.535821, 4.18143, 8.539733], [4.535821, 4.180684, 17.077156], [0.003092, 5.811814, 2.134356], [0.003092, 5.811068, 10.671779], [0.003092, 5.810322, 19.209202], [2.902908, 2.905814, 2.134356], [2.902908, 2.905068, 10.671779], [2.902908, 2.904322, 19.209202], [1.629821, 1.275803, 4.271022], [1.629821, 1.275057, 12.808445], [1.629821, 1.274311, 21.345868], [4.535821, 1.629452, 4.266401], [4.535821, 1.628706, 12.803824], [4.535821, 1.62796, 21.341247], [1.276179, 4.181803, 4.271022], [1.276179, 4.181057, 12.808445], [1.276179, 4.180311, 21.345868], [4.182179, 4.535452, 4.266401], [4.182179, 4.534706, 12.803824], [4.182179, 4.53396, 21.341247], [5.808908, 5.811441, 6.403067], [5.808908, 5.810695, 14.94049], [2.909092, 2.905441, 6.403067], [2.909092, 2.904695, 14.94049], [2.909092, 2.903949, 23.477913], [0.0, -0.0, -0.0], [0.0, 5.811254, 8.537423], [0.0, 5.810508, 17.074846], [2.906, 2.905254, 8.537423], [2.906, 2.904508, 17.074846], [0.0, 5.811627, 4.268712], [0.0, 5.810881, 12.806135], [0.0, 5.810135, 21.343558], [2.906, 2.905627, 4.268712], [2.906, 2.904881, 12.806135], [2.906, 2.904135, 21.343558], [2.906007, 5.811814, 2.134356], [2.906007, 5.811068, 10.671779], [2.906007, 5.810322, 19.209202], [5.811993, 2.905814, 2.134356], [5.811993, 2.905068, 10.671779], [5.811993, 2.904322, 19.209202], [2.905993, 5.811441, 6.403067], [2.905993, 5.810695, 14.94049], [7e-06, 2.905441, 6.403067], [7e-06, 2.904695, 14.94049], [7e-06, 2.903949, 23.477913], [1.249176, 1.655816, 25.208263], [1.249176, 1.655816, 33.419841], [1.249176, 1.655816, 41.631419], [4.155176, 1.24608, 25.853353], [4.155176, 1.24608, 34.064931], [4.155176, 1.24608, 42.276509], [4.155176, 1.248132, 0.322545], [1.656824, 4.561816, 25.208263], [1.656824, 4.561816, 33.419841], [1.656824, 4.561816, 41.631419], [4.562824, 4.15208, 25.853353], [4.562824, 4.15208, 34.064931], [4.562824, 4.15208, 42.276509], [4.562824, 4.154132, 0.322545], [0.433001, 0.102489, 27.583702], [0.433001, 0.102489, 35.79528], [0.433001, 0.102489, 44.006858], [2.472999, 3.008488, 27.583702], [2.472999, 3.008488, 35.79528], [2.472999, 3.008488, 44.006858], [1.249176, 1.655816, 29.959141], [1.249176, 1.655816, 38.170719], [1.249176, 1.655816, 46.382297], [4.155176, 1.24608, 29.314052], [4.155176, 1.24608, 37.52563], [4.155176, 1.24608, 45.737208], [1.656824, 4.561816, 29.959141], [1.656824, 4.561816, 38.170719], [1.656824, 4.561816, 46.382297], [4.562824, 4.15208, 29.314052], [4.562824, 4.15208, 37.52563], [4.562824, 4.15208, 45.737208], [5.378999, 5.705409, 23.477913], [5.378999, 5.705409, 31.689491], [5.378999, 5.705409, 39.901069], [5.378999, 5.705409, 48.112647], [3.339001, 2.799408, 31.689491], [3.339001, 2.799408, 39.901069], [3.339001, 2.799408, 48.112647], [0.0, 5.809949, 25.530808], [0.0, 5.809949, 33.742386], [0.0, 5.809949, 41.953964], [2.906, 2.903949, 25.530808], [2.906, 2.903948, 33.742386], [2.906, 2.903948, 41.953964], [2.906, 2.906, 0.0], [0.0, 5.809949, 29.636597], [0.0, 5.809949, 37.848175], [0.0, 5.809949, 46.059753], [2.906, 2.903949, 29.636597], [2.906, 2.903948, 37.848175], [2.906, 2.903949, 46.059753], [2.941757, 5.641311, 27.583702], [2.941757, 5.64131, 35.79528], [2.941757, 5.641311, 44.006858], [5.776243, 2.73531, 27.583702], [5.776243, 2.73531, 35.79528], [5.776243, 2.73531, 44.006858], [2.870243, 0.166587, 23.477913], [2.870243, 0.166587, 31.689491], [2.870243, 0.166587, 39.901069], [2.870243, 0.166587, 48.112647], [0.035757, 3.072586, 31.689491], [0.035757, 3.072587, 39.901069], [0.035757, 3.072587, 48.112647]]}, "structure_after_relaxing_A": {"symbols": ["O", "O", "O", "O", "O", "O", "O", "O", "O", "O", "O", "O", "O", "O", "O", "O", "O", "O", "O", "O", "O", "O", "O", "O", "O", "O", "O", "O", "O", "O", "O", "O", "O", "Zr", "Zr", "Zr", "Zr", "Zr", "Zr", "Zr", "Zr", "Zr", "Zr", "Zr", "Ba", "Ba", "Ba", "Ba", "Ba", "Ba", "Ba", "Ba", "Ba", "Ba", "Ba", "O", "O", "O", "O", "O", "O", "O", "O", "O", "O", "O", "O", "O", "O", "O", "O", "O", "O", "O", "O", "O", "O", "O", "O", "O", "O", "O", "O", "O", "O", "O", "O", "O", "O", "O", "O", "O", "O", "O", "Zr", "Zr", "Zr", "Zr", "Zr", "Zr", "Zr", "Zr", "Zr", "Zr", "Zr", "Zr", "Zr", "Sr", "Sr", "Sr", "Sr", "Sr", "Sr", "Sr", "Sr", "Sr", "Sr", "Sr", "Sr", "Sr"], "cell": [[5.812, 0.0, 0.0], [0.0, 5.812, 0.0], [0.0, -0.002052, 50.165542]], "positions": [[1.252217, 1.669114, 49.955158], [1.276179, 1.629079, 8.535113], [1.275611, 1.629689, 17.053058], [4.182179, 1.27543, 8.539733], [4.189237, 1.286562, 17.088234], [1.65356, 4.575075, 49.95519], [1.629821, 4.535079, 8.535113], [1.626704, 4.536038, 17.050254], [4.535821, 4.18143, 8.539733], [4.525659, 4.192008, 17.086394], [0.12403, 5.826677, 2.137952], [0.003092, 5.811068, 10.671779], [0.045396, 5.800532, 19.204605], [2.781691, 2.920501, 2.13793], [2.902908, 2.905068, 10.671779], [2.84785, 2.902046, 19.203108], [1.626591, 1.275348, 4.326112], [1.629821, 1.275057, 12.808445], [1.660697, 1.236744, 21.461924], [4.516057, 1.605274, 4.225719], [4.535821, 1.628706, 12.803824], [4.564713, 1.661163, 21.217661], [1.279584, 4.181497, 4.325973], [1.276179, 4.181057, 12.808445], [1.262233, 4.172703, 21.390109], [4.20209, 4.511147, 4.225682], [4.182179, 4.534706, 12.803824], [4.129687, 4.579888, 21.320323], [5.78511, 5.813728, 6.40553], [5.808908, 5.810695, 14.94049], [2.932924, 2.907782, 6.405506], [2.909092, 2.904695, 14.94049], [3.069074, 2.816678, 23.435755], [-0.020461, 0.033079, -0.000354], [0.0, 5.811254, 8.537423], [0.002512, 5.813838, 17.070455], [2.906, 2.905254, 8.537423], [2.900817, 2.90782, 17.070405], [0.009659, 5.807284, 4.271864], [0.0, 5.810881, 12.806135], [-0.011669, 5.818009, 21.337815], [2.896325, 2.90126, 4.271846], [2.906, 2.904881, 12.806135], [2.914259, 2.907785, 21.33686], [2.909806, 5.803036, 2.153846], [2.906007, 5.811068, 10.671779], [2.903194, 5.819905, 19.20912], [5.808005, 2.897057, 2.153845], [5.811993, 2.905068, 10.671779], [5.812497, 2.917641, 19.182802], [2.910103, 5.804737, 6.405663], [2.905993, 5.810695, 14.94049], [-0.004142, 2.898773, 6.405694], [7e-06, 2.904695, 14.94049], [0.003407, 2.914196, 23.426679], [1.229645, 1.671631, 25.40611], [1.249176, 1.655816, 33.419841], [1.249566, 1.658701, 41.63108], [4.149495, 1.218885, 25.750145], [4.155176, 1.24608, 34.064931], [4.15466, 1.249235, 42.276431], [4.137141, 1.247859, 0.160247], [1.737361, 4.61872, 25.259454], [1.656824, 4.561816, 33.419841], [1.656509, 4.564748, 41.631097], [4.596927, 4.117426, 25.778801], [4.562824, 4.15208, 34.064931], [4.563418, 4.155178, 42.276408], [4.580655, 4.153865, 0.160385], [0.391908, 0.045509, 27.591849], [0.433001, 0.102489, 35.79528], [0.428092, 0.109392, 44.003274], [2.516915, 3.03204, 27.589774], [2.472999, 3.008488, 35.79528], [2.477871, 3.01529, 44.003253], [1.244112, 1.656901, 29.933211], [1.249176, 1.655816, 38.170719], [1.222436, 1.69125, 46.359528], [4.147343, 1.230831, 29.31111], [4.155176, 1.24608, 37.52563], [4.139248, 1.239046, 45.762666], [1.66398, 4.560755, 29.964803], [1.656824, 4.561816, 38.170719], [1.683629, 4.597344, 46.359567], [4.582076, 4.128201, 29.346553], [4.562824, 4.15208, 37.52563], [4.578758, 4.145003, 45.762528], [5.572405, 5.821407, 23.439085], [5.378512, 5.709231, 31.693695], [5.378999, 5.705409, 39.901069], [5.444223, 5.730267, 48.109982], [3.339183, 2.787268, 31.692675], [3.339001, 2.799408, 39.901069], [3.273655, 2.824325, 48.109988], [0.035129, 5.775948, 25.535871], [0.0, 5.809949, 33.742386], [-0.000985, 5.813199, 41.951401], [2.894724, 2.882652, 25.539598], [2.906, 2.903948, 33.742386], [2.906956, 2.907218, 41.951402], [2.926246, 2.93908, -0.000344], [-0.004774, 5.80104, 29.644019], [0.0, 5.809949, 37.848175], [0.01062, 5.816169, 46.054184], [2.915658, 2.90454, 29.643527], [2.906, 2.903948, 37.848175], [2.895321, 2.910209, 46.054194], [2.931488, 5.65037, 27.554595], [2.941757, 5.64131, 35.79528], [2.940544, 5.646484, 44.010702], [5.798637, 2.726882, 27.58955], [5.776243, 2.73531, 35.79528], [5.777403, 2.740373, 44.01069], [2.95159, 0.051087, 23.409524], [2.871013, 0.165139, 31.689542], [2.870243, 0.166587, 39.901069], [2.89828, 0.162632, 48.131326], [0.036998, 3.068393, 31.685655], [0.035757, 3.072587, 39.901069], [0.007582, 3.068556, 48.131237]]}}, "run_times": ["r²SCAN relaxation of a strained layer in the DFT code, 4 runs (20 atoms): 35 to 68 s each on 16 vCPUs (AMD EPYC, Intel Xeon).", "r²SCAN bands and permittivity of a strained layer in the DFT code, 2 runs (20 atoms): 98 to 115 s each on 16 vCPUs (Intel Xeon).", "r²SCAN, HSE06, dielectric-dependent hybrid and spin–orbit levels of a strained layer in the DFT code, 2 runs (20 atoms): 224 to 235 s each on 16 vCPUs (Intel Xeon).", "r²SCAN relaxation of the superlattice (120 atoms): 250 s on 16 vCPUs (Intel Xeon)."]}